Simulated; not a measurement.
{"step": "CH3NH* → CH3* + NH*", "face": "Cu(111)", "about": "Part of a network of reactions for the thermal atomic layer deposition of Cu on itself. The slab was cut from the crystal at rev-vdW-DF2's lattice (a = 3.608 Å), and is 6.2 Å thick, with its lowest 50% of atoms held. In rev-vdW-DF2's tests of this slab with Cl, CO and an adatom, a finer k-mesh than the energies' moved an energy of adsorption by up to 0.02 eV (1.4%), a wider cell (where the site was the same) by 0.03 eV (2.2%), and more held layers by 0.04 eV (3.0%), where the percentages are of those energies' mean size.", "method": "Plane-wave PAW DFT in our DFT code. rev-vdW-DF2 made the structures and vibrations, from starts that learned potentials proposed, and r²SCAN+rVV10, optB88-vdW and RPBE are single points on those structures. optB88-vdW is close kin to rev-vdW-DF2, so their agreement shows little, and RPBE has no dispersion, so it binds large fragments too weakly. A star marks what is adsorbed. Each fragment is alone in its cell on a clean face, where a film that grows is crowded and rough. Energies are electronic, with no zero-point energy unless they say so. The slab is Cu64, with its lowest 32 atoms held, in a cell of 0.90 nm² by 22.5 Å, with a dipole correction. Its k-mesh is 2×2 shifted for structures and 4×4 shifted for energies, which are extrapolated from a Gaussian smearing of 0.2 eV. Each energy had a search for lower electronic states. rev-vdW-DF2's also tested for a magnet, and the other methods have spin only where it found one. Wavenumbers are with the slab held still, so by the reduced mass the stretch of a bond to one of its atoms is too low, by up to about half where that atom is much the lighter. Reactants and products are each at their lowest found, and apart, from runs that aren't among those timed here. Atoms count as bonded within 1.22 times the sum of their covalent radii plus 0.1 Å, and hollows of different stacking aren't told apart.", "search": "The learned potential PET-MAD began 18 scans and 40 guesses with the bonds half made, and refined the lowest, which it also tried at 24 other places. Another learned potential climbed from 32 copies of the lowest tops. DFT tried 3 of the lowest paths, and a lower one may exist. Moves between sites and conformers are taken to be faster than the step. One calculator jumped between all these structures, which is the likely cause of any warning on its trajectory's energy.", "known_errors": ["Against 15 barriers of small molecules on Ru, Rh, Ir and NiAl, derived from measurements (three are those of functionals that match molecular beams, one of them RPBE), the mean absolute error was 0.41 eV (46% of the mean size) in rev-vdW-DF2, 0.50 (55%) in r²SCAN+rVV10, 0.35 (39%) in optB88-vdW and 0.16 (18%) in RPBE. On average rev-vdW-DF2 put the 7 from the gas 0.56 eV (77%) too low, the 5 splittings on the surface 0.29 eV (31%) too low and the 3 recombinations 0.28 eV (22%) too high. In rev-vdW-DF2, 29 differences between them of over 0.2 eV (0.87 on average) were 58% off, and 86% had the right sign. So rev-vdW-DF2 missed our pass mark (0.2 eV and 25%, with differences under 50% off and 85% right in sign). RPBE met it. Trends between faces are barely tested. No measured case had a halogen, a precursor or a large ligand, or was on Mo or a silicide.", "A random 162 steps were searched again on PET-MAD alone, about three times as hard and from another seed. In rev-vdW-DF2 its top was over 0.1 eV lower (about 14% of a typical barrier) in 24, and that much higher in 11. Only 10 of the lower ones were converged saddles that lead to the products, and those were at most 0.5 eV lower.", "As a test of the program alone, VASP made r²SCAN+rVV10 single points on the same structures for 1099 steps of smaller fragments without spin. Its barriers differed from our DFT code's by a mean 0.004 eV (0.6% of their mean size), and by at most 0.03."], "outcome": "The top is a saddle that was converged on DFT's forces, with a negative curvature along its mode. DFT relaxations from its two sides gave the structures before and after it. Those could stop at 0.05 eV/Å, so either may be a shelf and no true minimum.", "top_above_the_reactants_eV": {"rev-vdW-DF2": 1.66, "r²SCAN+rVV10": 1.65, "optB88-vdW": 1.68, "RPBE": 1.77, "range": "0.12 eV, 7% of their mean size (0.03 eV without RPBE)"}, "reaction_energy_eV": {"rev-vdW-DF2": 0.48, "r²SCAN+rVV10": 0.24, "optB88-vdW": 0.54, "RPBE": 0.67, "range": "0.43 eV, 89% of their mean size (0.30 eV without RPBE)", "signs": "agree"}, "rates": {"about": "By transition-state theory, at kT/h over the highest in free energy of the top and the two sides, with no tunnelling, diffusion or count of equivalent paths. Where two fragments meet, a constant is per site, and is to be multiplied by both coverages. The adsorbate's atoms vibrate harmonically on a rigid slab, with imaginary modes and those under 50 cm⁻¹ raised to that, which understates the entropy of what is loosely bound.", "°C": [200, 300, 400], "forward": {"rev-vdW-DF2_zero_point_change_to_the_top_eV": -0.11, "rev-vdW-DF2_prefactor_over_the_top_at_300_°C_per_s": "5.5e+12", "log10_rate_constant_per_s": {"rev-vdW-DF2": [-3.9, -1.0, 1.2], "r²SCAN+rVV10": [-3.8, -0.8, 1.2], "optB88-vdW": [-4.1, -1.1, 1.0], "RPBE": [-5.1, -1.9, 0.3], "range": [1.3, 1.1, 0.9], "range_without_RPBE": [0.3, 0.3, 0.2]}}, "backward": {"rev-vdW-DF2_zero_point_change_to_the_top_eV": 0.03, "rev-vdW-DF2_prefactor_over_the_top_at_300_°C_per_s": "8.8e+12", "log10_rate_constant_per_s": {"rev-vdW-DF2": [0.0, 2.3, 3.9], "r²SCAN+rVV10": [-2.5, 0.2, 2.1], "optB88-vdW": [0.5, 2.7, 4.2], "RPBE": [0.8, 3.0, 4.4], "range": [3.3, 2.8, 2.3], "range_without_RPBE": [3.0, 2.5, 2.1]}}}, "in_rev-vdW-DF2": {"apart": {"CH3NH*": "N to 2 Cu", "CH3*": "C to 3 Cu", "NH*": "N to 3 Cu"}, "along_the_path": {"before": {"eV_against_the_top_on_the_structures_mesh": -1.71, "parting_C1–N5_Å": 1.48, "bonded": "N to 2 Cu"}, "top": {"eV_against_the_top_on_the_structures_mesh": 0.0, "parting_C1–N5_Å": 2.09, "bonded": "C to 1 Cu; N to 3 Cu"}, "after": {"eV_against_the_top_on_the_structures_mesh": -1.1, "parting_C1–N5_Å": 4.47, "bonded": "C to 3 Cu; N to 3 Cu"}}, "at_the_top": {"bonds_to_the_slab_Å": {"C1–Cu(s)": [2.17], "N5–Cu(s)": [1.94, 1.94, 1.94]}, "own_bonds_Å": {"C1–H2": 1.09, "C1–H3": 1.1, "C1–H4": 1.09, "N5–H6": 1.02}, "bader_charge_e": -0.57, "bader_charges_e": {"C1": -0.1, "H2": 0.04, "H3": 0.05, "H4": 0.04, "N5": -0.99, "H6": 0.38}, "work_function_eV": {"clean": 5.02, "with_it": 4.32}, "d_band_centre_of_the_bonded_atoms_when_clean_eV": -2.44, "largest_move_of_a_slab_atom_Å": 0.32, "wavenumbers_cm-1": "414i 85 173 250 298 377 428 551 682 780 993 1095 1379 1393 2933 3063 3133 3404", "structure_Å": "C1 0.00 0.00 2.48; H2 -0.20 -0.95 2.98; H3 -0.93 0.53 2.25; H4 0.72 0.65 2.98; N5 1.48 -0.85 1.27; H6 1.86 -1.06 2.20; Cu(s) 0.02 -0.01 0.31; Cu(s) 1.33 -2.34 0.04; Cu(s) 2.70 0.03 0.04"}}, "run_times": ["a search for a fragment's poses with the learned potential PET-MAD (70 atoms): 217 s on 16 vCPUs (Intel Xeon).", "a search for a step's saddles with the learned potential PET-MAD (70 atoms): 1,221 s on 16 vCPUs (AMD EPYC).", "rev-vdW-DF2 search for a saddle and its ends in our DFT code, with the learned potential PET-MAD choosing the steps (70 atoms): 2,233 s on 16 vCPUs (Intel Xeon).", "rev-vdW-DF2 relaxation of a slab in our DFT code (64 atoms): 33 s on 16 vCPUs (AMD EPYC).", "rev-vdW-DF2 single point on a slab in our DFT code, with a search for lower electronic states, 3 runs (64 to 70 atoms): 61 to 339 s each on 16 vCPUs (AMD EPYC, Intel Xeon).", "r²SCAN+rVV10 single point on a slab in our DFT code, with a search for lower electronic states, 2 runs (64 to 70 atoms): 156 to 223 s each on 16 vCPUs (AMD EPYC, Intel Xeon).", "optB88-vdW single point on a slab in our DFT code, with a search for lower electronic states, 2 runs (64 to 70 atoms): 51 to 82 s each on 16 vCPUs (AMD EPYC, Intel Xeon).", "RPBE single point on a slab in our DFT code, with a search for lower electronic states, 2 runs (64 to 70 atoms): 42 to 62 s each on 16 vCPUs (AMD EPYC).", "searches for saddles and their ends with a learned potential, and not DFT (70 atoms): 13 s on one shared H100.", "rev-vdW-DF2 force constants of an adsorbate by finite differences in our DFT code (70 atoms): 559 s on 16 vCPUs (Intel Xeon)."]}